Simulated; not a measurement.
{"formula": "MgNbGe", "space_group": "P4/nmm", "property": "orbital make-up of the electronic states", "method": {"name": "r²SCAN, with Löwdin's projections of the states", "program": "our DFT code", "known_error": "In our tests on 61 crystals, our DFT code and VASP agreed within 0.05 eV on a centre and 1 point on a share nine times in ten, but another choice of orbitals often changes a share by 10 to 60% of itself, and typically moves a centre by 0.1 eV, or by 0.3 for an early metal's d and 0.7 for a metal's p."}, "notes": ["Our DFT code projects the states on free atoms' orbitals, made orthogonal by Löwdin's method, and our own script averages over energy, so counts and shares are approximate.", "A shell's centre is the mean energy of the middle 80% of its filled states, over all its element's atoms, and its marks are the means around their 10% and 90% points. Its count includes its share of the bonds, so a formally empty shell has one too.", "Energies are from the Fermi level, and states are counted down to −17 eV. A shell may have gaps between its marks, so its centre is a mean and needn't be a level. Weight in a distant band can pull a mark far out, and the centre too.", "Densities of states are of both spins, and are converged to about 5%, except beside narrow peaks and in dips. Those at the Fermi level are averaged over about 0.1 eV, so beside a steep edge they take in its tail.", "The rest of the states lies in shells that aren't named, such as most elements' outer s, or in no orbital, as between the atoms. Most metals' empty p shells aren't projected on, so their neighbours' counts and shares take in part of that weight."], "values": {"filled_shells": {"Nb 4d": {"electrons_per_atom": 4.4, "centre_eV": -1.83, "lower_mark_eV": -4.9, "upper_mark_eV": -0.4}, "Ge 4s": {"electrons_per_atom": 1.5, "centre_eV": -8.5, "lower_mark_eV": -9.4, "upper_mark_eV": -4.5}, "Ge 4p": {"electrons_per_atom": 3.6, "centre_eV": -2.39, "lower_mark_eV": -4.4, "upper_mark_eV": -0.6}}, "states_at_the_fermi_level_per_eV_per_atom": 0.37, "mean_states_per_eV_per_atom_in_ranges_from_the_fermi_level": {"−1.5 to 0 eV": 0.79, "−0.3 to 0 eV": 0.53, "0 to 0.3 eV": 0.29, "0 to 1.5 eV": 0.16}, "shares_at_the_fermi_level_percent": {"Nb 4d": 61, "Ge 4p": 31, "Ge 4s": 2, "the rest": 6}, "states_at_the_fermi_level_per_eV_per_atom_of_its_element": {"Nb 4d": 0.67, "Ge 4s": 0.026, "Ge 4p": 0.34}}, "structure": {"origin_choice": 2, "cell": {"a": 3.99, "c": 7.034}, "sites": [["Mg", "2c", 0.25, 0.25, 0.3436], ["Nb", "2a", 0.75, 0.25, 0], ["Ge", "2c", 0.25, 0.25, 0.7314]], "relaxed_in": "r²SCAN", "starting_structure": "a calculated one from the Alexandria database"}, "ground_state": {"method": "r²SCAN", "program": "our DFT code", "energy_above_hull_meV_per_atom": 75, "magnetic_order": "none"}, "notes_on_the_results": {"notes": ["Within 1.5 eV of the Fermi level the density of states, per eV and atom and averaged over about 0.1 eV, is highest (1.01) at −1.25 eV. It stays above half of that from −1.53 to −0.12 eV, which reaches beyond those 1.5 eV. Within 1.5 eV of the Fermi level it is lowest (0.089) at +0.90 eV."]}, "run_times": {"this_property": ["Our DFT code, r²SCAN single point with density of states (6 atoms, 405 k-points, 2,890-point k-mesh for the density of states): 25 s on 4 vCPUs (AMD EPYC)."]}}